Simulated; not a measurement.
{"formula": "AuGe2Se2", "space_group": "C2/m", "property": "optical response and colour of a metal", "method": {"name": "r²SCAN+rVV10", "program": "dft", "known_error": "In our tests on 21 metals, its reflectance near 633 nm missed the measured one by 4 percentage points in the median, but by 19 to 28 in copper, TiN and AuAl₂, and in an earlier test by 38 in VN."}, "notes": ["The spectrum is that of independent particles, without local fields or spin–orbit coupling. The free electrons' damping isn't calculated, but taken as 0.1 eV. The transitions between bands are smeared by 0.1 eV, and their lifetimes, which would smooth peaks and dips, are left out.", "A reflectance is a flat surface's at normal incidence, and the colour is that of its mirror reflection in daylight. They and ε are means over polarisations. The film is free-standing and has that mean ε, and the sunlight is AM1.5G. The sphere is far smaller than the wavelength, and a value for a range is a mean over photon energy. The dip is the lowest clear local minimum from 390 to 750 nm, and its place is only rough.", "r²SCAN+rVV10 puts the filled d bands of Au too high, so any transitions from them begin too low, in a true metal by some tenths of an eV. Local fields would change ε most for light polarised perpendicular to its layers.", "The lowest plasmon is taken as the first energy at which ε₁ rises through zero with an ε₂ under 2, or under 5 if that zero is sharp. The strongest peak of energy loss can lie far higher. Over 8 eV ε₁ often grazes zero, so the plasmon can be many eV wide, and another zero could have counted. Its energy hasn't been tested against measurement."], "structure": {"cell": {"a": 21.291, "b": 3.58, "c": 6.125, "beta": 102.22}, "sites": [["Au", "4i", 0.2292, 0, 0.3091], ["Ge", "4i", 0.1236, 0, 0.4272], ["Ge", "4i", 0.3097, 0, 0.0489], ["Se", "4i", 0.108, 0, 0.8153], ["Se", "4i", 0.4467, 0, 0.7243]], "relaxed_in": "r²SCAN+rVV10", "starting_structure": "a calculated one from the Alexandria database"}, "values": {"unscreened_plasma_energy_of_free_electrons_eV": 2.26, "least_unscreened_plasma_energy_over_polarisations_eV": 1.1, "polarisation_of_plasmon_and_onset": "in the direction in which the crystal conducts best", "lowest_plasmon_eV": 16.41, "interband_onset_eV": null, "reflectance_percent": {"450 nm": 41, "550 nm": 41, "633 nm": 45, "650 nm": 45}, "permittivity_at_633_nm": {"ε1": 12, "ε2": 16}, "dip_in_reflectance": {"wavelength_nm": 460, "reflectance_percent": 40}, "interband_ε2": {"0.5 eV": 9.3, "0.75 eV": 10, "1 eV": 11, "1.25 eV": 7.9, "1.5 eV": 7.4, "2 eV": 16, "3 eV": 16, "5 eV": 9.5}, "colour_CIELAB": {"L*": 71, "a*": 2, "b*": 1, "C*": 2}, "sunlight_absorbed_by_an_opaque_piece_percent": 59, "daylight_through_a_10_nm_film_percent": 30, "width_of_hyperbolic_range_eV": 0.19, "absorption_of_a_small_sphere_in_water_um2_per_um3": {"400 to 700 nm": 10, "700 to 1350 nm": 3.8}, "mean_interband_ε2_from_800_to_2500_nm": 9.3}, "ground_state": {"method": "r²SCAN+rVV10", "program": "dft", "energy_above_hull_meV_per_atom": 65, "magnetic_order": "none"}, "notes_on_the_results": {"notes": ["The free electrons' plasma energy is 2.26 eV (3.1 along b, 2.2 at 5° from c and 1.1 nearly perpendicular to the bc plane). The plasmon is given for light polarised in the direction in which the crystal conducts best. That polarisation's ε₁ first rises through zero at 0.64 eV, but with an ε₂ of 9.8 that is too damped to count as a plasmon. The lowest zero that is sharp, or has little loss, is the plasmon at 16.41 eV.", "Up to 8 eV, the mean ε₂ of the transitions between bands has local peaks of 11 at 0.9 eV, 16 at 2.0 eV and 16 at 3.0 eV. For light polarised in the direction in which the crystal conducts best, the ε₂ of the transitions between bands is already over 1 at 0.3 eV, the lowest energy that is looked at, so no onset is given. A clear window, in which it stays under 1 just above the plasmon, is looked for only where the plasmon lies under 5 eV.", "At 633 nm, depending on the polarisation, the reflectance runs from 42 to 50%, a contrast of 8 points.", "The absorption of a small sphere of it in water has no strong, clear peak between 0.5 and 5 eV, but rises to 51 μm² per μm³ by 5 eV. The sphere's plasmon needs ε₁ near −3.5 and a small ε₂.", "From 0.3 eV, the lowest energy that is looked at, to 0.49 eV the crystal is hyperbolic: ε₁ is negative for one polarisation and positive for another, and in both larger in size than ε₂. The loss matters least at 0.38 eV, where ε is −38 + 21i along b and 19 + 11i perpendicular to the bc plane. Its upper end is set by the negative ε₁, and just beyond it ε is −14 + 14i along b."]}, "run_times": {"this_property": ["r²SCAN+rVV10 single point with independent-particle optics (10 atoms, 288 k-points, 145 bands, k·p interpolation between the k-points): 49 s on 16 vCPUs (AMD EPYC)."]}}